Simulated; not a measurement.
{"formula": "Mg5ZnAl2", "space_group": "Cmcm", "property": "plasma frequency and Fermi velocity", "method": {"name": "r²SCAN", "program": "The DFT code and BoltzTraP2 26.3.1", "known_error": "In our tests on 28 metals, its plasma frequencies missed the measured ones by 13% in the median and were mostly too high, most of all in the magnets Fe and FeSn, at 1.7 and 2.6 times the measured."}, "notes": ["BoltzTraP2 interpolated the bands from 2136 irreducible k-points. The sums over the Fermi surface are at 300 K, without spin–orbit coupling. The plasma frequency is Drude's, unscreened. All electrons are taken to have one mean free path λ, which isn't calculated. Correlations that make electrons heavier are left out."], "structure": {"cell": {"a": 3.139, "b": 10.597, "c": 19.102}, "sites": [["Mg", "4c", 0, 0.015, 0.25], ["Mg", "8f", 0, 0.1338, 0.0298], ["Mg", "8f", 0, 0.4141, 0.1125], ["Zn", "4c", 0, 0.2959, 0.25], ["Al", "8f", 0, 0.3146, 0.6561]], "relaxed_in": "r²SCAN", "starting_structure": "a calculated one from the Alexandria database"}, "values": {"plasma_frequency_eV": 6.02, "rms_fermi_velocity_1e5_m_per_s": 8.2, "resistivity_times_mean_free_path_1e-16_ohm_m2": 12.3, "lowest_plasma_frequency_eV": 5.2, "highest_plasma_frequency_eV": 6.41, "resistivity_times_mean_free_path_along_best_axis_1e-16_ohm_m2": 11.0, "resistivity_times_mean_free_path_along_worst_axis_1e-16_ohm_m2": 15.4}, "ground_state": {"method": "r²SCAN", "program": "dft", "energy_above_hull_meV_per_atom": 67, "magnetic_order": "none"}, "notes_on_the_results": {"notes": ["The plasma frequency is 6.41 eV along c, 6.36 along a and 5.20 along b, with a root mean square of 6.02. On their own k-mesh, these sums have 0.41 states per eV and atom at the Fermi level.", "The resistivity times λ is 11.0 × 10⁻¹⁶ Ω m² along a, 11.3 along c and 15.4 along b, with a harmonic mean of 12.3."]}, "run_times": {"this_property": ["r²SCAN single point with band energies, 10 runs (16 atoms, 150 k-points): from 14 s (bands at 72 k-points) to 48 s (bands at 1,068 k-points) on 16 vCPUs (AMD EPYC), summing to 4.7 min.", "BoltzTraP2, band interpolation and Boltzmann transport, 5 runs (16 atoms, 10 bands): from 9 s (72 irreducible k-points) to 61 s (2,136 irreducible k-points) on 4 vCPUs (AMD EPYC), summing to 2.4 min.", "Together these used 85 vCPU-minutes."]}}